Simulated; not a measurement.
{"formula": "LaCuSnS3", "space_group": "Pnma", "property": "band gap", "method": {"name": "HSE06, without phonons or spin–orbit coupling, but for the values that name the coupling", "program": "dft", "known_error": "In our tests on 80 compounds of Cu or Ag, HSE06 missed the measured gap by 0.35 eV on average, and was usually too narrow."}, "notes": ["HSE06's band edges were sought on its k-mesh, at points where the ground state's bands lie at or near their edges, and where its own levels pointed to a narrower gap. So a place that symmetry doesn't fix is usually taken from those bands, and is only rough.", "The change that spin–orbit coupling makes to the gap is from HSE06 made self-consistent with it.", "Coordinates of k are in the reciprocal axes of the conventional cell."], "structure": {"cell": {"a": 11.196, "b": 4.152, "c": 11.456}, "sites": [["La", "4c", 0.0132, 0.25, 0.177], ["Cu", "4c", 0.25, 0.25, 0.7947], ["Sn", "4c", 0.1625, 0.25, 0.5262], ["S", "4c", 0.1101, 0.25, 0.9392], ["S", "4c", 0.2785, 0.25, 0.1958], ["S", "4c", 0.447, 0.25, 0.8655]], "relaxed_in": "r²SCAN", "starting_structure": "a calculated one from the Open Quantum Materials Database"}, "values": {"band_gap_eV": 1.71, "gap_type": "direct", "valence_top_at": "near k = (0, 0, 0.32)", "conduction_bottom_at": "near k = (0, 0, 0.32)", "least_direct_gap_eV": 1.71, "band_gap_with_spin_orbit_eV": 1.68, "least_direct_gap_with_spin_orbit_eV": 1.68}, "ground_state": {"method": "r²SCAN", "program": "dft", "energy_above_hull_meV_per_atom": 59, "band_gap_eV": 1.09, "band_gap_with_spin_orbit_eV": 1.06, "magnetic_order": "none"}, "run_times": {"this_property": ["HSE06 single point with band energies (24 atoms, 32 k-points, bands at 4 k-points): 59 s on 32 vCPUs (Intel Xeon).", "HSE06 single point with band energies (24 atoms, 6 k-points, bands at 2 k-points): 34 s on 16 vCPUs (Intel Xeon).", "HSE06+SOC single point with band energies (24 atoms, 6 k-points, bands at 2 k-points): 2.2 min on 32 vCPUs (Intel Xeon).", "Together these used 1.8 vCPU-hours."]}}